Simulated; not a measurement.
{"formula": "C7H5MnNO5", "space_group": "P2_1/c", "property": "relaxed structure and formation energy", "method": {"name": "r²SCAN+rVV10", "program": "dft", "known_error": "On molecular and organic crystals with hydrogen in our tests, none with a Hubbard U, it put 14 formation energies 0.1 eV per atom below their measured enthalpies, and made volumes 5% too small, on average. Its competing phases and elements may have used any of our builds. Put on one zero, their energies agreed within 0.13 meV per atom in nine of ten, but about one magnetic run in fifty ended in another state."}, "notes": ["The hull is built from a list of measured and predicted phases of these elements, in the same method. Most of those were relaxed by a learned potential and then loosely by DFT, which in a few left the potential's cell as it was.", "In our tests the cohesive energies of 22 transition metals missed by 0.4 eV per atom on average, and a compound carries its elements' errors in proportion.", "The formation energy leaves out zero-point energy, which matters with so much hydrogen.", "An organic compound can lie far above the hull and still keep, since its bonds change only over high barriers.", "The groups are judged by their atoms' distances, and leave out bonds to metals.", "A label such as H1 counts that element's sites, in the structure's order.", "The formation energy is relative to N₂ molecules, H₂ molecules, antiferromagnetic δ-Mn (lower in r²SCAN+rVV10 than its usual form), graphite and O₂ molecules.", "Our list of phases has no other structure of this formula, so none was compared.", "Its gap is called direct or indirect in the zone of the magnetic cell, which is twice as large as the crystal's primitive cell and folds its bands.", "Without a U, the gap in r²SCAN+rVV10 of a compound with moments on an open d shell can be several times too narrow.", "r²SCAN+rVV10 can choose the wrong magnetic order, or give one to a crystal that really has none."], "values": {"formation_energy_eV_per_atom": -0.675, "energy_above_hull_meV_per_atom": 178, "cohesive_energy_eV_per_atom": 5.31, "band_gap_eV": 1.7, "gap_is_direct": true, "least_direct_gap_eV": 1.7, "density_g_per_cm3": 2.14, "volume_Å3_per_atom": 9.72, "magnetic_order": "antiferromagnetic", "kind_of_order_is_decided_in_this_method": true, "net_moment_μB_per_formula_unit": 0.0, "covalent_groups_of_non_metals_per_formula_unit": {"C7H3NO4": 1, "H2O": 1}, "dimensions_of_bonding": 3, "is_polar": false, "nearest_neighbours_Å": {"H–O": 0.98, "H–C": 1.08, "C–O": 1.25, "N–C": 1.34, "C–C": 1.38, "Mn–O": 2.13}, "neighbours": {"N": "2 C at 1.34 Å (118° apart) and 1 Mn at 2.25 Å", "H1, H3 and H5": "1 C at 1.08 Å", "H2": "1 O at 0.98 Å, facing 1 O at 1.82 Å (O–H···O 169°)", "H4": "1 O at 0.99 Å, facing 1 O at 1.72 Å (O–H···O 159°)", "Mn": "5 O (1 at 2.13, 3 at 2.16 and 1 at 2.29 Å) and 1 N at 2.25 Å [MnO₅N octahedron, angles 82 to 101°]", "C1 and C5": "3 C at 1.38 to 1.50 Å", "C2 and C6": "1 H at 1.08 Å, 1 N at 1.34 Å and 1 C at 1.38 to 1.39 Å (N–C–C 123°)", "C3": "1 H at 1.08 Å and 2 C at 1.39 Å (C–C–C 119°)", "C4 and C7": "2 O at 1.25 to 1.28 Å (125 to 126° apart) and 1 C at 1.49 to 1.50 Å", "O1, O2, O4 and O5": "1 C at 1.25 to 1.28 Å and 1 Mn at 2.13 to 2.16 Å (C–O–Mn 122 to 146°)", "O3": "2 H at 0.98 and 0.99 Å (103° apart) and 1 Mn at 2.29 Å"}, "lowest_mixture_of_other_formulas": [{"formula": "NH4HCO3", "space_group": "Pccn", "share_of_atoms": 0.395, "formation_energy_eV_per_atom": -0.965, "structure_is_from": "the Materials Project"}, {"formula": "C", "share_of_atoms": 0.296}, {"formula": "MnCO3", "space_group": "R-3c", "share_of_atoms": 0.132, "formation_energy_eV_per_atom": -1.782, "structure_is_from": "the Materials Project"}, {"formula": "MnO(OH)", "space_group": "P2_1/c", "share_of_atoms": 0.105, "formation_energy_eV_per_atom": -1.754, "structure_is_from": "the Materials Project"}, {"formula": "NH4CH2O2N", "space_group": "Ibam", "share_of_atoms": 0.072, "formation_energy_eV_per_atom": -0.731, "structure_is_from": "the Materials Project"}], "energy_above_that_mixture_meV_per_atom": 178}, "structure": {"cell": {"a": 6.528, "b": 14.673, "c": 9.281, "beta": 123.77}, "sites": [["N", "4e", 0.2255, 0.0897, 0.4657], ["H", "4e", 0.016, 0.654, 0.2669], ["H", "4e", 0.1706, 0.6466, 0.6052], ["H", "4e", 0.2107, 0.5107, 0.43], ["H", "4e", 0.3593, 0.6793, 0.5665], ["H", "4e", 0.4585, 0.013, 0.685], ["Mn", "4e", 0.3896, 0.2196, 0.6141], ["C", "4e", 0.0239, 0.5744, 0.793], ["C", "4e", 0.0449, 0.0883, 0.2965], ["C", "4e", 0.0616, 0.508, 0.2942], ["C", "4e", 0.1, 0.1627, 0.7934], ["C", "4e", 0.2184, 0.5734, 0.9677], ["C", "4e", 0.3094, 0.0098, 0.549], ["C", "4e", 0.3396, 0.66, 0.061], ["O", "4e", 0.1251, 0.1812, 0.9355], ["O", "4e", 0.1734, 0.2117, 0.7208], ["O", "4e", 0.3422, 0.6375, 0.6424], ["O", "4e", 0.364, 0.7205, 0.9725], ["O", "4e", 0.4106, 0.6673, 0.2163]], "relaxed_in": "r²SCAN+rVV10", "before_relaxation": {"source": "a measured one from the Crystallography Open Database", "space_group": "P2_1/c", "cell": {"a": 6.705, "b": 14.783, "c": 9.374, "beta": 123.93}, "sites": [["N", "4e", 0.2263, 0.0896, 0.4659], ["H", "4e", 0.004, 0.646, 0.256], ["H", "4e", 0.186, 0.643, 0.619], ["H", "4e", 0.193, 0.5031, 0.401], ["H", "4e", 0.347, 0.674, 0.568], ["H", "4e", 0.433, 0.0108, 0.654], ["Mn", "4e", 0.3881, 0.2215, 0.6134], ["C", "4e", 0.0238, 0.5742, 0.7951], ["C", "4e", 0.0446, 0.0872, 0.2983], ["C", "4e", 0.0614, 0.5075, 0.2894], ["C", "4e", 0.1005, 0.1623, 0.7898], ["C", "4e", 0.22, 0.5729, 0.9676], ["C", "4e", 0.3096, 0.0096, 0.5465], ["C", "4e", 0.3437, 0.6589, 0.0597], ["O", "4e", 0.1278, 0.1813, 0.9315], ["O", "4e", 0.171, 0.2098, 0.7168], ["O", "4e", 0.3411, 0.6385, 0.6455], ["O", "4e", 0.3666, 0.7189, 0.9724], ["O", "4e", 0.4174, 0.6654, 0.2153]]}}, "measured": ["Measured at an unlisted temperature: a = 6.705 Å, b = 14.783 Å, c = 9.374 Å and β = 123.93° (Chen et al., Dalton Transactions, 2003; COD 7012367). The relaxed volume is 4.1% smaller. In the measured cell, the relaxed fractional coordinates put every atom but H within 0.06 Å of its measured place, and every H within 0.26 Å. A measured place of H is often rough, above all where it was found with X-rays, which hardly see H and put it too near the atom that it is bonded to."], "notes_on_the_results": {"notes": ["DFT reaches this structure both by itself and after a learned potential has taken the relaxation's first steps. No distortion of lower symmetry was looked for, except any that an order of spins or orbitals brings, so the crystal may be unstable against one."]}, "run_times": {"relaxation_and_ground_state": ["The learned potential PET-OMat, first guess at the structure, which DFT may not use (76 atoms): 18 s on 4 vCPUs (AMD EPYC).", "r²SCAN+rVV10 single point, 20 runs (spin-polarised): from 15 s (76 atoms, 12 k-points) to 99 s (152 atoms, 32 k-points) on 16 vCPUs (AMD EPYC), summing to 11 min.", "r²SCAN+rVV10 relaxation, 2 runs (76 atoms, 12 k-points, spin-polarised): 51 s (9 steps) and 54 s (10 steps) on 16 vCPUs (AMD EPYC).", "r²SCAN+rVV10 single point with band energies, 3 runs (152 atoms, 32 k-points, spin-polarised): from 2.1 min (bands at 20 k-points) to 2.5 min (bands at 28 k-points) on 16 vCPUs (AMD EPYC), summing to 6.8 min.", "Together these used 5.2 vCPU-hours."]}}